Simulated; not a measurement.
{"series": "The Fe adatom on FeSi2 (α phase, with no vacancies)", "what_changes": "the face", "about": "These values are gathered from the members' own records, and the series may have further members that aren't given here. A pair of members is compared in the methods that have both. The methods disagree on it if two put it in opposite orders, each by more than any stated margin, and it's otherwise too close to tell if one is within that margin. Signs are counted likewise. A percentage is null where the mean size is within the margin. Agreement between methods doesn't show that they're right.", "quantities": [{"quantity": "its migration barrier in the easiest direction, in eV", "methods_and_checks": ["Plane-wave DFT, on the structures of each member's meta-GGA, which began from a learned potential's search. PBEsol and RPBE are single points. A migration barrier is the highest saddle of the lowest route found on which the defect advances without end, over the lowest form that has the same atoms, which needn't lie on that route. The faces are bare and relaxed, and are ideal cuts unless a note says otherwise. A plane's energy here is the mean of an ideal cut's two sides, so a single face of another plane can be lower. This method missed its lab check. The main method differed from 11 measured barriers of a metal's own adatom, on faces of Al, Cu, Ir, Rh and W, by 22% on average (9 too high), and gave no value for 1 more. Our limit for passing is 20%. Vacancies, formation energies and compounds' faces are unchecked."], "members": [{"member": "(100), in a rearranged cut"}, {"member": "(101)"}]}, {"quantity": "its activation energy in the easiest direction, with its effective formation from the bulk at the exact composition, in eV", "methods_and_checks": ["Plane-wave DFT, on the structures of each member's meta-GGA, which began from a learned potential's search. PBEsol and RPBE are single points. A migration barrier is the highest saddle of the lowest route found on which the defect advances without end, over the lowest form that has the same atoms, which needn't lie on that route. The faces are bare and relaxed, and are ideal cuts unless a note says otherwise. A plane's energy here is the mean of an ideal cut's two sides, so a single face of another plane can be lower. This method missed its lab check. The main method differed from 11 measured barriers of a metal's own adatom, on faces of Al, Cu, Ir, Rh and W, by 22% on average (9 too high), and gave no value for 1 more. Our limit for passing is 20%. Vacancies, formation energies and compounds' faces are unchecked."], "members": [{"member": "(100), in a rearranged cut"}, {"member": "(101)"}]}]}